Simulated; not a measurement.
{"formula": "KCrSnS4", "space_group": "Pm", "property": "refractive index and optical absorption", "method": {"name": "r²SCAN by independent particles, moved to HSE06's gap, without excitons, local fields, phonons or spin–orbit coupling", "program": "dft", "known_error": "We have no test on magnets, and in our tests on 54 other crystals with direct gaps over 1.2 eV, it missed the refractive index measured below the gap by 3% on average."}, "notes": ["In a magnet one shift for all transitions is crude, and those within an ion's own shell, which colour many such crystals, are missing.", "HSE06 can open a false gap in a magnetic chalcogenide, pnictide or intermetallic compound of V, Cr, Fe, Co or Ni that is really a metal, or make a real gap far too wide: in one of our tests three times the measured one.", "The onsets share the error of HSE06's gap. In our tests on 44 magnetic insulators of 3d metals, HSE06 missed the measured gap, mostly an edge of absorption, by 0.7 eV on average, and was usually too wide.", "The remaining notes are on the crystal's structure and ground state.", "r²SCAN can choose the wrong magnetic order, or give one to a crystal that really has none."], "caution": "The crystal's structure or ground state is in some doubt; see the notes after the results.", "structure": {"cell": {"a": 6.221, "b": 3.659, "c": 7.88, "beta": 105.92}, "sites": [["K", "1a", 0, 0, 0], ["Cr", "1a", 0.14, 0, 0.5072], ["Sn", "1b", 0.64, 0.5, 0.5019], ["S", "1a", 0.5266, 0, 0.6893], ["S", "1a", 0.7568, 0, 0.3177], ["S", "1b", 0.0482, 0.5, 0.682], ["S", "1b", 0.2303, 0.5, 0.3305]], "relaxed_in": "r²SCAN", "starting_structure": "a calculated one from the Materials Project"}, "values": {"refractive_index_at_long_wavelengths": 2.4, "electronic_permittivity": 5.77, "refractive_index_at_589_nm": 2.61, "refractive_index_at_589_nm_by_polarisation": {"perpendicular to the ab plane": 2.33, "along b": 2.73, "along a": 2.76}, "birefringence_at_long_wavelengths": 0.293, "birefringence_at_589_nm": 0.432, "abbe_number": null, "onset_of_direct_absorption_at_1_per_μm_eV": 2.64, "onset_above_band_gap_eV": 0.61, "onset_of_direct_absorption_at_10_per_μm_eV": 3.06, "direct_absorption_at_589_nm_per_μm": 0, "efficiency_of_an_ideal_solar_cell_0.5_μm_thick_by_direct_absorption_percent": 7.9}, "ground_state": {"method": "r²SCAN", "program": "dft", "energy_above_hull_meV_per_atom": 17, "magnetic_order": "antiferromagnetic"}, "notes_on_the_results": {"notes": ["Every transition is moved up by 0.60 eV, which makes the least direct gap 2.36 eV, as in HSE06. The band gap in HSE06 is 2.03 eV, and without phonons nothing is absorbed between the two.", "The transition across r²SCAN's least direct gap is forbidden or nearly so: its Kane energy 2|p|²/m is under 0.01 eV. The first transition at that point whose mean Kane energy is 1 eV or more lies 1.63 eV higher.", "Some polarisation reaches 1 per μm at 2.62 eV, and at 2.98 eV all of them do, a spread of 0.36 eV. The first polarisation lies along a and the last nearly perpendicular to the ab plane, 85° apart.", "Up to 9 eV, the mean ε₂, smoothed by 0.1 eV, has peaks of 6.6 at 3.7 eV, 6.1 at 4.9 eV and 8.0 at 6.4 eV.", "The mean index rises by 0.2490 from 656 to 486 nm, for an Abbe number of 6.5, which doesn't count, since the crystal absorbs at or near those wavelengths.", "Sunlight (AM1.5G) offers 14.0 mA/cm² above the band gap of 2.03 eV, of which a film 500 nm thick on a mirror, with no reflection at its front, absorbs 5.1 by direct transitions. With only the radiative loss of a perfect absorber with that gap, a film's efficiency would be 7.9%. With so indirect a gap a real film also absorbs with a phonon's help, as silicon does, and could be far more efficient.", "The remaining notes are on the crystal's structure and ground state.", "The crystal lies 17 meV per atom above another structure of this formula, one from our own calculations in space group P2_1/m.", "Without a U, the gap in r²SCAN of a compound with moments on an open d shell can be several times too narrow."]}, "run_times": {"this_property": ["HSE06 single point with band energies (28 atoms, 18 k-points, bands at 7 k-points, spin-polarised): 71 s on 32 vCPUs (AMD EPYC).", "r²SCAN single point with independent-particle optics (28 atoms, 60 k-points, 30-point k-mesh for the optics, 268 bands, k·p interpolation between the k-points, spin-polarised): 2.5 min on 16 vCPUs (AMD EPYC).", "r²SCAN single point with independent-particle optics (28 atoms, 60 k-points, 1 k-point for the optics, 69 empty bands, spin-polarised): 48 s on 16 vCPUs (AMD EPYC).", "Together these used 91 vCPU-minutes."]}}